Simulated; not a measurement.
{"formula": "CrTa2O5N", "space_group": "Pmn2_1", "property": "magnetic ground state among collinear orders", "method": {"name": "r²SCAN+U (U = 1 eV on Cr)", "program": "dft", "known_error": "On oxides and halides with a U in our tests, it told rightly whether a magnet has a net moment or is an antiferromagnet in 158 of 184, missed measured ordered moments by 0.3 μB on average, and gave an order to 10 of 11 that really have none. Its competing phases and elements may have used any of our builds. Put on one zero, their energies agreed within 0.13 meV per atom in nine of ten, but about one magnetic run in fifty ended in another state."}, "notes": ["The moments are spins alone, and a site's is that within a sphere whose radius is about 0.4 of its atom's shortest bond.", "The values with spin–orbit coupling rest on a further run, with no atom moved and the spins started along c. All the others leave it out.", "In our tests on oxides, the gap in r²SCAN with a U missed measured ones by 0.5 eV on average, and was about as often too wide as too narrow."], "caution": "Some of these results are doubtful; see the notes after them.", "values": {"magnetic_order": "antiferromagnetic", "kind_of_order_is_decided_in_this_method": true, "net_moment_μB_per_formula_unit": 0.0, "site_moments_μB": {"Cr": [2.45, -2.45]}, "with_spin_orbit": {"sizes_of_spin_moments_μB": {"Cr": 2.45}}, "without_it_on_the_same_k_points": {"sizes_of_spin_moments_μB": {"Cr": 2.45}}, "list_of_orders": [{"order": "the ground state's order (spins opposed in half of the Cr–Cr pairs at 4.69 Å and half at 5.66 Å)", "energy_meV_per_magnetic_atom": -3.8}, {"order": "spins opposed in none of the Cr–Cr pairs at 4.69 Å and all at 5.66 Å", "energy_meV_per_magnetic_atom": -2.4}, {"order": "spins opposed in none of the Cr–Cr pairs at 4.69 Å and half at 5.66 Å", "energy_meV_per_magnetic_atom": -1.2}, {"order": "spins opposed in all of the Cr–Cr pairs at 4.69 Å and half at 5.66 Å", "energy_meV_per_magnetic_atom": -0.1}, {"order": "parallel spins", "energy_meV_per_magnetic_atom": 0}]}, "structure": {"cell": {"a": 9.17, "b": 4.692, "c": 4.696}, "sites": [["Cr", "2a", 0, 0.2483, 0], ["Ta", "4b", 0.1621, 0.7438, 0.4799], ["O", "2a", 0, 0.943, 0.694], ["O", "4b", 0.1678, 0.0529, 0.1956], ["O", "4b", 0.1686, 0.4458, 0.8037], ["N", "2a", 0, 0.5497, 0.3017]], "relaxed_in": "r²SCAN+U (U = 1 eV on Cr)", "starting_structure": "a calculated one from the Alexandria database"}, "ground_state": {"method": "r²SCAN+U", "program": "dft", "energy_above_hull_meV_per_atom": 41}, "notes_on_the_results": {"notes": ["By their coarse meshes of k-points, the list's energies can be several meV off.", "Spins are opposed in half of the Cr–Cr pairs at 4.69 Å and in half at 5.66 Å. The spins form (001) layers 2.3 Å apart, two up and two down.", "This is the lowest state found from nine collinear starts. The list's distances and energies, per Cr, are from rougher runs with fewer k-points, on the structure relaxed from parallel spins. With the full k-points, and relaxed only where that promised a gain, this state lies 3.8 meV per Cr below parallel spins. Relaxing this order promised next to no gain, so its structure is the one to which the parallel start relaxed. The list leaves out the state without moments, which lies at +3093."]}}